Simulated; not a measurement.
{"property": "binding of a point defect to a dislocation", "host": "InP", "host_structure": "zinc-blende", "dislocation": "Lomer edge dislocation", "burgers_vector": "1/2⟨110⟩, 4.18 Å long", "line": "⟨110⟩", "glide_plane": "{001}", "core": "P core", "form": "5/7 ring (rings as seen along the line)", "defect": "Be in place of In", "series": ["Substitutes for In, and its vacancy, at the Lomer edge dislocation (P core) in InP, by defect", "Be in place of In at the dislocations of InP, by dislocation"], "definition": "The defect's energy in the perfect crystal less that at its best place found at the core, each over the same cell without it, so that a positive value means attraction. The defect is defined by the atoms added and removed, and may take any shape. The main value has the Fermi level at the middle of each method's own gap, and on each side the charge that HSE06 makes stable there, among those found. The cores' own bands keep their filling.", "cell": "A periodic cell of 560 atoms, 16.7 Å long along the line, has two straight dislocations of opposite sign. Each lies 21 Å from the nearest other, and the cell was strained to cancel its mean stress, except along the line. The two cores are chemically unlike, and can carry opposite charges, which shifts each one's electrostatic potential. One dislocation takes the defect.", "method": "Plane-wave PAW DFT in our DFT code, at 0 K, with no vibrations or spin–orbit coupling. Every run has a cutoff of 330 eV (the middle of its fade, and below the program's default for many elements) and Gaussian smearing of 0.01 eV. r²SCAN relaxed the structures, at its own lattice. The values in HSE06 and a dielectric-dependent r²SCAN hybrid (10.3% exact exchange, which is 1/ε∞ in r²SCAN) are single points on those. Each supercell's energy follows our DFT code's search for lower electronic states, magnetic ones included. The reference is a perfect supercell of 576 atoms with the same length along the line. Forces are under 0.02 eV/Å, at the k-point (¼, ¼, ¼). Charged cells have Kumagai and Oba's correction, with r²SCAN's static permittivity (a mean of 12.7), and the two cells are aligned by the potential at the atoms farthest from the cores. A charge counts only where our own test finds its carriers bound to the defect, and not spread through the cell or along a core. A carrier that only a hybrid's own relaxation would trap is missed.", "search": "At the core the learned potential PET-MAD made 55 relaxations, from unlike sites and from random leaps. At each charge of the main search another learned potential relaxed 35 starts. DFT relaxed 12 structures: the lowest of those and some sites picked for their strain or bonding, and at other charges its own lowest and some with a bond opened. The perfect crystal was searched likewise, with 3 in DFT.", "known_errors": "This kind of calculation missed its small check against measurements. In Si, r²SCAN binds neutral O 44% and neutral B 90% more strongly than measured, and neutral Au 53% more weakly, though measurements average over sites. A weaker check of sites, mostly against images of nitride alloys, passed with 9 of 10: in eight cases in GaN, AlN and diamond (four from one experiment) r²SCAN puts the solute on the observed side of the core, as its size alone would, and in GaN it picks the dislocation that gathers more Al, but not the one that gathers more Mg. Binding energies in other hosts, and the charge levels, are unchecked. In 15 repeats, a cell with 1.8 times the atoms changed r²SCAN's binding by 0.025 eV (3%) on average, and by up to 0.08 eV (20%) for a charged dopant in GaAs. In 5, a longer line changed it by 0.016 eV (1%) on average. In 29 random cases, two searches from different seeds, one twice as wide and neither with exchanges of atoms, gave main values within 0.05 eV in 25. For a vacancy and an interstitial in SiC they differed by 0.6 and 0.7 eV (19 and 66%). In 6 cases the energy at some charge differed by over 0.1 eV, so the other charges and the levels are less sure. On 67 bindings in 14 semiconductors, r²SCAN in VASP differed by 0.024 eV (2%) on average, and at most by 0.18 eV (43%), for Cu in InP. That leaves out five in which VASP ended in another spin state, and those in which it gave no value. In 58 tests of r²SCAN, PBEsol and RPBE on small cells, these settings gave forces within 0.5% of those at 600 eV with the default cores.", "doubts": ["A charged defect's binding here includes the electrostatic potential of a charged line, which depends on the distance to the other core, and in a real crystal on its screening.", "Some of these results are doubtful; see the notes after them."], "charge": {"at_the_core": -1, "in_the_perfect_crystal": -1}, "binding_energy_eV": {"r²SCAN": 0.88, "HSE06": 0.94, "dielectric-dependent r²SCAN hybrid": 0.91}, "agreement": "All find attraction. They span 0.06 eV, or 7% of their mean size.", "by_charge": {"+1": {"r²SCAN at the core": "changes the other dislocation's bonds, probably by passing carriers to it", "r²SCAN in the perfect crystal": "leaves holes in a band"}, "0": {"r²SCAN at the core": "changes the other dislocation's bonds, probably by passing carriers to it", "r²SCAN in the perfect crystal": "leaves holes in a band"}, "−1": {"r²SCAN at the core": "4 P at 2.16–2.18 Å, 0.0 μB", "r²SCAN in the perfect crystal": "4 P at 2.26 Å, 0.0 μB", "binding_eV": {"r²SCAN": 0.88, "HSE06": 0.94}}}, "charge_levels": {"about": "Transitions between the charges that count, in eV above the perfect crystal's valence edge, so with no shallow, hydrogen-like ones. HSE06 has only the charges that r²SCAN makes stable in or near its gap, at the core or in the crystal. The core's are given only within the window in which the clean core stays neutral, as judged by the clean array's bands and by opening a bond to trap two carriers.", "r²SCAN": {"crystal's_gap": 1.03, "in_the_perfect_crystal": "none found", "window": [0.37, 0.61], "at_the_core": "none found", "binding_eV_with_the_Fermi_level_at_the_window's_ends": [0.88, 0.88]}, "HSE06": {"crystal's_gap": 1.36, "in_the_perfect_crystal": "none found", "window": [0.44, 0.91], "at_the_core": "none found", "binding_eV_with_the_Fermi_level_at_the_window's_ends": [0.94, 0.94]}}, "by_place": {"about": "r²SCAN's binding at each unlike place that it relaxed, with the charge −1 there and in the perfect crystal. ", "columns": ["x from the core's middle (Å)", "y", "the clean site's volume (% over the crystal's)", "nearest atoms", "binding (eV)"], "rows": [[0.0, 4.7, -8.1, "4 P at 2.16–2.18 Å", 0.88], [-1.7, 1.7, -5.1, "4 P at 2.10–2.29 Å", 0.77], [-10.2, 7.1, -0.2, "4 P at 2.20–2.29 Å", 0.05, "between the dislocations"], [0.0, -4.8, 14.6, "4 P at 2.26–2.57 Å", -0.31]]}, "structures_in_r²SCAN": {"about": "Of the main states. Atoms are given in Å from the guest, with z along the line, and at the core y normal to {001}. The crystal's nearest neighbours are 2.56 Å apart. A Löwdin charge depends on its basis, and suits only a comparison of the two places.", "clean_core": {"period_ang": 4.18, "in_8.35_ang_of_line": {"rings_of_3_4_5_or_7_atoms": {"5": 4, "7": 4}, "atoms_without_their_four_usual_neighbours": {"P bonded to 3 In and 1 P": 4}}, "shortest_and_longest_bonds_ang": {"In–P": [2.47, 2.72], "P–P": [2.23, 2.23]}, "least_and_greatest_bond_angle_deg": [92, 129]}, "at_the_core": {"ang_from_the_core's_middle": 4.7, "side": "the extra half-plane's (compressed)", "clean_site's_Voronoi_volume_percent_over_the_crystal's": -8.1, "clean_site's_neighbours": {"P": 4}, "electron's_potential_energy_at_the_clean_site_over_the_far_atoms'_eV": 0.08, "nearest_atoms": "4 P at 2.16–2.18 Å", "ang_off_its_site": 0.05, "host_atoms_that_moved_over_0.3_bonds": 0, "Lowdin_charge_e": 1.4, "moment_added_to_the_cell_muB": 0.0, "charge_correction_eV": 0.05, "atoms": ["Be 0.00 0.00 0.00", "P 1.81 1.17 0.00", "P -1.81 1.17 0.00", "P 0.00 -1.17 1.83", "P 0.00 -1.17 -1.83", "In 3.88 -0.23 0.00", "In -3.88 -0.23 0.00", "In 2.06 2.66 -2.00", "In -2.06 2.66 -2.00", "In 2.06 2.66 2.00", "In -2.06 2.66 2.00", "In 1.73 -2.93 -2.05", "In 1.73 -2.93 2.05", "In -1.73 -2.93 2.05", "In -1.73 -2.93 -2.05", "In 0.00 -0.01 4.04", "In 0.00 -0.01 -4.05", "P 1.11 -4.40 0.00", "P -1.12 -4.40 0.00", "P 0.00 4.09 2.09", "P 0.00 4.09 -2.09"]}, "in_the_perfect_crystal": {"nearest_atoms": "4 P at 2.26 Å", "ang_off_its_site": 0.0, "host_atoms_that_moved_over_0.3_bonds": 0, "Lowdin_charge_e": 1.37, "moment_added_to_the_cell_muB": 0.0, "charge_correction_eV": 0.05, "atoms": ["Be 0.00 0.00 0.00", "P -2.13 -0.75 0.00", "P 0.00 2.26 0.00", "P 1.07 -0.75 -1.85", "P 1.06 -0.75 1.85", "In -3.52 -0.01 -2.01", "In -1.16 3.33 -2.01", "In -3.52 -0.02 2.02", "In -1.16 3.33 2.02", "In -2.36 -3.30 0.00", "In 1.18 -3.30 -2.05", "In 2.33 3.33 0.00", "In 1.18 -3.30 2.05", "In 3.51 -0.01 -2.05", "In 3.51 -0.01 2.05", "In 0.03 -0.02 -4.07", "In 0.03 -0.02 4.07"]}}, "notes_on_the_results": {"doubts": ["So whatever happens over about 5 Å from a core may owe more to the cell than to a lone dislocation."]}, "run_times": ["r²SCAN relaxation of the host alone in the dipole's cell, with a search for lower electronic states, in our DFT code (560 atoms): 52 s on one H200.", "a search of a defect's sites and shapes, with the learned potential PET-MAD, 2 runs (560 to 576 atoms): 134 to 291 s each on 16 vCPUs (AMD EPYC, Intel Xeon).", "r²SCAN relaxation of the defect in the dipole's cell, with a search for lower electronic states, in our DFT code, 12 runs (560 atoms): 48 to 139 s each on one H100.", "relaxations with a learned potential, and not DFT, 6 runs (560 to 576 atoms): 3 to 8 s each on one shared H100.", "HSE06 single point of the defect in the dipole's cell, with a search for lower electronic states, in our DFT code (560 atoms): 121 s on one H100.", "HSE06 single point of the host alone in the dipole's cell, with a search for lower electronic states, in our DFT code (560 atoms): 99 s on one H200.", "r²SCAN relaxation of carriers that the clean core traps, in the dipole's cell, with a search for lower electronic states, in our DFT code, 2 runs (560 atoms): 76 to 107 s each on one H200.", "dielectric-dependent r²SCAN hybrid single point of the defect in the dipole's cell, with a search for lower electronic states, in our DFT code (560 atoms): 150 s on one H100.", "dielectric-dependent r²SCAN hybrid single point of the host alone in the dipole's cell, with a search for lower electronic states, in our DFT code (560 atoms): 132 s on one H200.", "r²SCAN relaxation of the host alone in the perfect supercell, with a search for lower electronic states, in our DFT code (576 atoms): 46 s on one H100.", "r²SCAN relaxation of the defect in the perfect supercell, with a search for lower electronic states, in our DFT code, 3 runs (576 atoms): 55 to 106 s each on one H200.", "HSE06 single point of the defect in the perfect supercell, with a search for lower electronic states, in our DFT code (576 atoms): 114 s on one H200.", "HSE06 single point of the host alone in the perfect supercell, with a search for lower electronic states, in our DFT code (576 atoms): 111 s on one H200.", "dielectric-dependent r²SCAN hybrid single point of the defect in the perfect supercell, with a search for lower electronic states, in our DFT code (576 atoms): 148 s on one H200.", "dielectric-dependent r²SCAN hybrid single point of the host alone in the perfect supercell, with a search for lower electronic states, in our DFT code (576 atoms): 148 s on one H200."]}